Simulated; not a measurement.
{"formula": "ZnS", "space_group": "P3m1", "property": "band gap", "method": {"name": "HSE06, without phonons or spin–orbit coupling, but for the values that name the coupling", "program": "dft", "known_error": "In our tests on 150 semiconductors to which it gave 1 to 4 eV, HSE06 missed the measured gap by 0.3 eV on average, and was up to about 1 eV too narrow in ionic ones."}, "values": {"band_gap_eV": 3.39, "gap_type": "direct", "valence_top_at": "Γ", "conduction_bottom_at": "Γ", "least_direct_gap_eV": 3.39, "band_gap_with_spin_orbit_eV": 3.37}, "measured": ["Measured on ZnS (zincblende, F-43m): band gap 3.54 eV (300 K, direct).", "Measured on ZnS (β, zincblende, F-43m): band gap 3.84 eV.", "Measured on ZnS (phase not stated): band gap 3.68 eV (bulk, approximate value).", "Measured on ZnS (β, F-43m): band gap 3.6 eV (0 K).", "Measured on ZnS (phase not stated): band gap 3.54 eV (300 K, direct).", "Measured on ZnS (sphalerite, F-43m): band gap 3.6 eV (at Γ)."], "structure": {"cell": {"a": 3.81, "c": 62.266}, "sites": [["Zn", "1a", 0, 0, 0], ["Zn", "1a", 0, 0, 0.1001], ["Zn", "1a", 0, 0, 0.2501], ["Zn", "1a", 0, 0, 0.4001], ["Zn", "1a", 0, 0, 0.55], ["Zn", "1a", 0, 0, 0.6501], ["Zn", "1a", 0, 0, 0.8], ["Zn", "1b", "1/3", "2/3", 0.05], ["Zn", "1b", "1/3", "2/3", 0.2], ["Zn", "1b", "1/3", "2/3", 0.3001], ["Zn", "1b", "1/3", "2/3", 0.45], ["Zn", "1b", "1/3", "2/3", 0.6], ["Zn", "1b", "1/3", "2/3", 0.75], ["Zn", "1b", "1/3", "2/3", 0.9], ["Zn", "1c", "2/3", "1/3", 0.1501], ["Zn", "1c", "2/3", "1/3", 0.3501], ["Zn", "1c", "2/3", "1/3", 0.5], ["Zn", "1c", "2/3", "1/3", 0.7], ["Zn", "1c", "2/3", "1/3", 0.8499], ["Zn", "1c", "2/3", "1/3", 0.95], ["S", "1a", 0, 0, 0.0375], ["S", "1a", 0, 0, 0.1376], ["S", "1a", 0, 0, 0.2876], ["S", "1a", 0, 0, 0.4375], ["S", "1a", 0, 0, 0.5874], ["S", "1a", 0, 0, 0.6875], ["S", "1a", 0, 0, 0.8375], ["S", "1b", "1/3", "2/3", 0.0876], ["S", "1b", "1/3", "2/3", 0.2375], ["S", "1b", "1/3", "2/3", 0.3376], ["S", "1b", "1/3", "2/3", 0.4875], ["S", "1b", "1/3", "2/3", 0.6376], ["S", "1b", "1/3", "2/3", 0.7875], ["S", "1b", "1/3", "2/3", 0.9375], ["S", "1c", "2/3", "1/3", 0.1875], ["S", "1c", "2/3", "1/3", 0.3876], ["S", "1c", "2/3", "1/3", 0.5375], ["S", "1c", "2/3", "1/3", 0.7375], ["S", "1c", "2/3", "1/3", 0.8874], ["S", "1c", "2/3", "1/3", 0.9875]], "relaxed_in": "r²SCAN", "starting_structure": "a calculated one from the Materials Project"}, "ground_state": {"method": "r²SCAN", "program": "dft", "energy_above_hull_meV_per_atom": 0, "band_gap_eV": 2.72, "magnetic_order": "none"}, "notes_on_the_results": {"notes": ["The gap with spin–orbit coupling is HSE06's, less the 0.02 eV that the coupling takes from the gap in r²SCAN on this structure."]}, "run_times": {"this_property": ["HSE06 single point with band energies (40 atoms, 36 k-points, bands at 1 k-point): 1.8 min on 32 vCPUs (Intel Xeon).", "r²SCAN+SOC single point with band energies (40 atoms, 36 k-points, with a search for the band edges over many further k-points): 6.2 min on 16 vCPUs (Intel Xeon).", "Together these used 2.6 vCPU-hours.", "Of these, the runs added for a study of the band edges with spin–orbit coupling (methods run: r²SCAN+SOC) used 99 vCPU-minutes.", "A calculation may also rest on runs that weren't added for it."]}}